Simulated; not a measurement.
{"formula": "La3PdO6", "space_group": "R-3", "property": "Bader charges", "method": {"name": "r²SCAN, with Bader's analysis of the density", "program": "our DFT code", "known_error": "In our tests on over 100 crystals, our DFT code's and VASP's mean charges of an element differed by 0.01 e in the median, and by about 0.3 e at most, in perchlorates, where our DFT code's match a calculation with all the electrons."}, "notes": ["Sites are numbered by element in the order of the structure's list, and are given only where an element's atoms differ by 0.05 e or more.", "A Bader charge is not an oxidation state: in a salt it's usually smaller, and in an alloy it also counts how the atoms share the space.", "Our own script averages the atoms' charges, and gives any maximum of the density on a bond between two like atoms of a non-metal or metalloid to those atoms.", "The remaining notes are on the crystal's structure and ground state.", "r²SCAN can choose the wrong magnetic order, or give one to a crystal that really has none."], "caution": "The crystal's structure or ground state is in some doubt; see the notes after the results.", "values": {"mean_charges_e": {"La": 2.11, "Pd": 1.13, "O": -1.24}, "charges_of_unlike_sites_e": {"Pd1": 0.79, "Pd2": 1.47, "O1": -1.29, "O2": -1.19}, "mean_basin_volumes_Å3": {"La": 18.6, "Pd": 13.4, "O": 14.3}}, "structure": {"cell": {"a": 10.323, "c": 10.087}, "sites": [["La", "18f", 0.0501, 0.2682, 0.168], ["Pd", "3a", 0, 0, 0], ["Pd", "3b", 0, 0, 0.5], ["O", "18f", 0.0341, 0.2124, 0.9039], ["O", "18f", 0.0437, 0.1917, 0.3971]], "relaxed_in": "r²SCAN", "starting_structure": "a calculated one from the Alexandria database"}, "ground_state": {"method": "r²SCAN", "program": "our DFT code", "energy_above_hull_meV_per_atom": 93, "magnetic_order": "antiferromagnetic"}, "notes_on_the_results": {"notes": ["The remaining notes are on the crystal's structure and ground state.", "Without a U, the gap in r²SCAN of a compound with moments on an open d shell can be several times too narrow."]}, "run_times": {"this_property": ["Our DFT code, r²SCAN single point with Bader charges (40 atoms, 81 k-points, spin-polarised): 49 s on 16 vCPUs (AMD EPYC)."]}}